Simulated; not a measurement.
{"formula": "HfZrNi2Cu2In2", "space_group": "P-4m2", "property": "optical response and colour of a metal", "method": {"name": "r²SCAN", "program": "dft", "known_error": "In our tests on 21 metals, its reflectance near 633 nm missed the measured one by 4 percentage points in the median, but by 19 to 28 in copper, TiN and AuAl₂, and in an earlier test by 38 in VN."}, "notes": ["The spectrum is that of independent particles, without local fields or spin–orbit coupling. The free electrons' damping isn't calculated, but taken as 0.1 eV. The transitions between bands are smeared by 0.1 eV, and their lifetimes, which would smooth peaks and dips, are left out.", "A reflectance is a flat surface's at normal incidence, and the colour is that of its mirror reflection in daylight. They and ε are means over polarisations. The film is free-standing and has that mean ε, and the sunlight is AM1.5G. The sphere is far smaller than the wavelength, and a value for a range is a mean over photon energy. The dip is the lowest clear local minimum from 390 to 750 nm, and its place is only rough.", "r²SCAN puts the filled d bands of Cu too high, so any transitions from them begin too low, in a true metal by some tenths of an eV.", "The lowest plasmon is taken as the first energy at which ε₁ rises through zero with an ε₂ under 2, or under 5 if that zero is sharp. The strongest peak of energy loss can lie far higher. Over 8 eV ε₁ often grazes zero, so the plasmon can be many eV wide, and another zero could have counted. Its energy hasn't been tested against measurement."], "values": {"unscreened_plasma_energy_of_free_electrons_eV": 3.63, "polarisation_of_plasmon_and_onset": "none, as they are those of the mean ε", "lowest_plasmon_eV": 14.12, "interband_onset_eV": null, "reflectance_percent": {"450 nm": 42, "550 nm": 40, "633 nm": 46, "650 nm": 48}, "permittivity_at_633_nm": {"ε1": 1.0, "ε2": 13}, "dip_in_reflectance": {"wavelength_nm": 500, "reflectance_percent": 39}, "interband_ε2": {"0.5 eV": 6.5, "0.75 eV": 37, "1 eV": 39, "1.25 eV": 29, "1.5 eV": 23, "2 eV": 13, "3 eV": 14, "5 eV": 12}, "colour_CIELAB": {"L*": 70, "a*": 5, "b*": -1, "C*": 5}, "sunlight_absorbed_by_an_opaque_piece_percent": 49, "daylight_through_a_10_nm_film_percent": 35, "width_of_hyperbolic_range_eV": 0.0, "absorption_of_a_small_sphere_in_water_um2_per_um3": {"400 to 700 nm": 13, "700 to 1350 nm": 5.6}, "mean_interband_ε2_from_800_to_2500_nm": 30}, "structure": {"cell": {"a": 4.454, "c": 6.311}, "sites": [["Hf", "1a", 0, 0, 0], ["Zr", "1c", 0.5, 0.5, 0.5], ["Ni", "2g", 0, 0.5, 0.2458], ["Cu", "2g", 0, 0.5, 0.7544], ["In", "1b", 0.5, 0.5, 0], ["In", "1d", 0, 0, 0.5]], "relaxed_in": "r²SCAN", "starting_structure": "a calculated one from the Open Quantum Materials Database"}, "ground_state": {"method": "r²SCAN", "program": "dft", "energy_above_hull_meV_per_atom": 9, "magnetic_order": "none"}, "notes_on_the_results": {"notes": ["The mean ε₁ first rises through zero at 0.50 eV, but with an ε₂ of 16 that is too damped to count as a plasmon. The lowest zero that is sharp, or has little loss, is the plasmon at 14.12 eV.", "Up to 8 eV, the mean ε₂ of the transitions between bands has local peaks of 42 at 0.9 eV and 17 at 3.6 eV. It is already over 1 at 0.3 eV, the lowest energy that is looked at, so no onset is given. A clear window, in which it stays under 1 just above the plasmon, is looked for only where the plasmon lies under 5 eV.", "The absorption of a small sphere of it in water has no strong, clear peak between 0.5 and 5 eV, but rises to 45 μm² per μm³ by 5 eV. The sphere's plasmon needs ε₁ near −3.5 and a small ε₂.", "From 1.39 eV to 1.67 eV, ε₁ is negative for one polarisation and positive for another. But to count as hyperbolic it has to be larger in size than ε₂ in both, and no such range is 0.05 eV wide. Within that stretch it comes nearest at 1.60 eV, where ε is −0.75 + 21i across c and 0.46 + 21i along c."]}, "run_times": {"this_property": ["r²SCAN single point with independent-particle optics (8 atoms, 490 k-points, 245-point k-mesh for the optics, 130 bands, k·p interpolation between the k-points): 80 s on 4 vCPUs (AMD EPYC)."]}}